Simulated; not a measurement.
{"formula": "TlCu4S3", "space_group": "P4/mmm", "property": "surface energy and work function", "of": {"face": "(0 0 1)", "termination": "half a plane of Tl, with S at 1.98 Å beneath it as cut"}, "method": {"name": "r²SCAN on a slab", "program": "dft", "known_error": "In our r²SCAN tests, work functions were 0.2 eV too low on average and up to 0.7 (37 faces of 16 crystals), and five elements' mean surface energies within 21% of measurement; compounds' are untested."}, "notes": ["The surface stress is rough: in our test on one face of a metal, it went from 0.8 to 1.9 N/m with the mesh and the thickness.", "The cut leaves half of one plane on each side, and a face that ends in a whole plane can have very different values.", "The cut breaks 26.9 Tl–S (3.37 Å) bonds per nm², for the two new faces together.", "The slab is bare and stoichiometric. A learned potential (PET-OMat) chose its cut and starting positions, from which r²SCAN relaxed it. A reconstruction may have been missed, and no other thickness was tried.", "The values leave out spin–orbit coupling."], "caution": "Some of these results are doubtful; see the notes after them.", "values": {"surface_energy_J_per_m2": 0.21, "work_function_eV": 3.62, "tensile_surface_stress_averaged_over_directions_N_per_m": 0.2, "outer_atoms_move_out_from_slab_middle_A": {"Tl": -0.45}}, "structure": {"cell": {"a": 3.857, "c": 9.411}, "sites": [["Tl", "1a", 0, 0, 0], ["Cu", "4i", 0, 0.5, 0.3421], ["S", "1b", 0, 0, 0.5], ["S", "2h", 0.5, 0.5, 0.2107]], "relaxed_in": "r²SCAN", "starting_structure": "a calculated one from the Materials Project", "slab": {"atoms": 32, "thickness_A": 18.8, "surface_cell": {"a": 5.46, "b": 5.46, "gamma": 90.0}}}, "ground_state": {"method": "r²SCAN", "program": "dft", "energy_above_hull_meV_per_atom": 6, "magnetic_order": "none"}, "notes_on_the_results": {"notes": ["The atoms of so soft a crystal can stay where the learned potential left them, with forces under the limit, so the outer atoms' moves are unsure."]}, "run_times": {"this_property": ["The learned potential PET-OMat, first guess at the structure, which DFT may not use (8 atoms): 8 s on 4 vCPUs (Intel Xeon).", "The learned potential PET-OMat, screening and relaxations of candidate slabs, 3 runs (at most 112 atoms): from 89 s (1 face) to 9.2 min (13 faces) on 16 vCPUs (AMD EPYC), summing to 12 min.", "r²SCAN relaxation in a fixed cell, 2 runs (32 atoms, cell with vacuum): 62 s (30 k-points, 5 steps) and 1.7 min (49 k-points, 3 steps) on 4 vCPUs.", "r²SCAN relaxation in a fixed cell (48 atoms, 20 k-points, cell with vacuum, 7 steps): 76 s on 16 vCPUs (AMD EPYC).", "r²SCAN single point, 4 runs: from 20 s (16 atoms, 700 k-points) to 3.0 min (32 atoms, 100 k-points, cell with vacuum) on 4 vCPUs, summing to 6.6 min.", "r²SCAN single point, 2 runs: 22 s (16 atoms, 798 k-points) and 58 s (48 atoms, 42 k-points, cell with vacuum) on 16 vCPUs (AMD EPYC).", "Together these used 4.6 vCPU-hours.", "These runs were for 3 cuts of its faces together."]}}